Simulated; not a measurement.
{"formula": "Ba2Al4Ge3Si", "space_group": "P-4m2", "property": "optical response and colour of a metal", "method": {"name": "r²SCAN", "program": "dft", "known_error": "In our tests on 21 metals, its reflectance near 633 nm missed the measured one by 4 percentage points in the median, but by 19 to 28 in copper, TiN and AuAl₂, and in an earlier test by 38 in VN."}, "notes": ["The spectrum is that of independent particles, without local fields or spin–orbit coupling. The free electrons' damping isn't calculated, but taken as 0.1 eV. The transitions between bands are smeared by 0.1 eV, and their lifetimes, which would smooth peaks and dips, are left out.", "A reflectance is a flat surface's at normal incidence, and the colour is that of its mirror reflection in daylight. They and ε are means over polarisations. The film is free-standing and has that mean ε, and the sunlight is AM1.5G. The sphere is far smaller than the wavelength, and a value for a range is a mean over photon energy. The dip is the lowest clear local minimum from 390 to 750 nm, and its place is only rough.", "The lowest plasmon is taken as the first energy at which ε₁ rises through zero with an ε₂ under 2, or under 5 if that zero is sharp. The strongest peak of energy loss can lie far higher. Over 8 eV ε₁ often grazes zero, so the plasmon can be many eV wide, and another zero could have counted. Its energy hasn't been tested against measurement."], "structure": {"cell": {"a": 4.76, "c": 10.072}, "sites": [["Ba", "2g", 0, 0.5, 0.2591], ["Al", "1a", 0, 0, 0], ["Al", "1b", 0.5, 0.5, 0], ["Al", "2g", 0, 0.5, 0.6109], ["Ge", "1c", 0.5, 0.5, 0.5], ["Ge", "2g", 0, 0.5, 0.876], ["Si", "1d", 0, 0, 0.5]], "relaxed_in": "r²SCAN", "starting_structure": "a calculated one from the Alexandria database"}, "values": {"unscreened_plasma_energy_of_free_electrons_eV": 5.49, "least_unscreened_plasma_energy_over_polarisations_eV": 1.65, "polarisation_of_plasmon_and_onset": "across c", "lowest_plasmon_eV": 12.74, "interband_onset_eV": null, "reflectance_percent": {"450 nm": 58, "550 nm": 53, "633 nm": 51, "650 nm": 51}, "permittivity_at_633_nm": {"ε1": 7.9, "ε2": 17}, "dip_in_reflectance": {"wavelength_nm": 660, "reflectance_percent": 51}, "interband_ε2": {"0.5 eV": 22, "0.75 eV": 26, "1 eV": 15, "1.25 eV": 15, "1.5 eV": 16, "2 eV": 18, "3 eV": 20, "5 eV": 6.2}, "colour_CIELAB": {"L*": 78, "a*": 1, "b*": -4, "C*": 4}, "sunlight_absorbed_by_an_opaque_piece_percent": 41, "daylight_through_a_10_nm_film_percent": 21, "width_of_hyperbolic_range_eV": 0.69, "absorption_of_a_small_sphere_in_water_um2_per_um3": {"400 to 700 nm": 11, "700 to 1350 nm": 5.2}, "mean_interband_ε2_from_800_to_2500_nm": 18}, "ground_state": {"method": "r²SCAN", "program": "dft", "energy_above_hull_meV_per_atom": 129, "magnetic_order": "none"}, "notes_on_the_results": {"notes": ["The free electrons' plasma energy is 5.49 eV (6.6 across c and 1.7 along c). The plasmon is given for light polarised across c, where the crystal conducts best. That polarisation's ε₁ first rises through zero at 2.03 eV, but with an ε₂ of 18 that is too damped to count as a plasmon. The lowest zero that is sharp, or has little loss, is the plasmon at 12.74 eV.", "Up to 8 eV, the mean ε₂ of the transitions between bands has a local peak of 24 at 2.6 eV. For light polarised across c, the ε₂ of the transitions between bands is already over 1 at 0.3 eV, the lowest energy that is looked at, so no onset is given. A clear window, in which it stays under 1 just above the plasmon, is looked for only where the plasmon lies under 5 eV.", "At 633 nm, by axis, ε is −0.90 + 17i across c and 26 + 17i along c. Depending on the polarisation, it reflects 52% across c and 50% along c, a contrast of 3 points by the unrounded values.", "The absorption of a small sphere of it in water has no strong, clear peak between 0.5 and 5 eV, but rises to 68 μm² per μm³ by 5 eV. The sphere's plasmon needs ε₁ near −3.5 and a small ε₂.", "From 0.51 eV to 1.20 eV the crystal is hyperbolic: ε₁ is negative for one polarisation and positive for another, and in both larger in size than ε₂. The loss matters least at 1.00 eV, where ε is −34 + 20i across c and 20 + 12i along c. Its lower end is set by the positive ε₁, and just beyond it ε is 11 + 11i along c. Its upper end is set by the negative ε₁, and just beyond it ε is −18 + 18i across c."]}, "run_times": {"this_property": ["r²SCAN single point with independent-particle optics (10 atoms, 294 k-points, 147-point k-mesh for the optics, 116 bands, k·p interpolation between the k-points): 3.1 min on 4 vCPUs (Intel Xeon)."]}}